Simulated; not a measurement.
{"material": "MoTe₂ on WSi₂N₄", "family": "stacked monolayers of unlike semiconductors", "design": {"first": "WSi2N4", "second": "MoTe2"}, "what": "The band offsets of one monolayer on another. The barrier for an electron is the second sheet's conduction edge less the first's, and for a hole the first's valence edge less the second's. Where a sheet's two faces are of different elements, the one named last faces the other sheet. A polar sheet's free structure may be given either way up. No sheet's stability was tested. Structures are Cartesian, in Å.", "method": "Each free sheet is relaxed in r²SCAN+rVV10 within its structure type, after a rough relaxation in PBEsol. Its band edges against the vacuum are HSE06's, with r²SCAN's shift by spin–orbit coupling. A slightly strained common cell, relaxed in r²SCAN+rVV10, adds the dipole that joining makes. It stands for a twisted or incommensurate stack, on which the spacing and binding depend. The sheets' mixing of states and screening of each other are left out, as are excitons, and an alloy is one ordered cell. All is in VASP, without spin polarisation.", "check_against_measurements": {"summary": "No barrier for electrons was scored against a measurement in this family. Five between dichalcogenides of Mo, W or Pt were missed by 0.07 eV on average (Baranowski 2017, Li 2021, Catanzaro 2023, Zhao 2024, Zhang 2025). The one that was found for another sheet, from MoS₂ into BN, is converted from two measurements for holes that disagree (Xing 2020, Huberich 2026), and the calculation is 1.3 eV under their mean. The barrier for holes failed its check, mostly through doubtful measurements that it missed by up to 2.8 eV, as from WSe₂ into SnS₂ (Zribi 2019). It was 0.4 to 0.5 eV too small into BN from three dichalcogenides (Ulstrup 2019, Sushko 2020, Magorrian 2022), and 0.4 too large from MoSe₂ into PbI₂ (Xiao 2020). From WS₂ into GaS it is 0.97 eV, against 0.58 for stoichiometric GaS and 0.92 for a sulphur-poor film (Lu 2021). The least change below is a guess from those misses. No binding energy was checked.", "properties": {"barrier for electrons": {"bar": "unchecked", "least_change_taken_as_resolved": "0.6 eV"}}, "failed": {"barrier for holes": "an error in a change of 1.12 eV, against a bar of 0.35 and 1.07 for predicting no change, mostly through three doubtful measurements among nine"}}, "first": {"name": "WSi2N4", "formula": "WSi2N4", "structure_type": "seven planes, like MoSi₂N₄", "edges_against_the_facing_vacuum_eV": {"r2SCAN": {"valence": -5.199, "conduction": -2.913}, "HSE06": {"valence": -5.583, "conduction": -2.824}, "HSE06_with_spin_orbit_shift": {"valence": -5.598, "conduction": -2.868}}, "edges_in_this_cell's_zone": ["Γ", "K"], "gap_eV": 2.73, "least_direct_gap_eV": 2.76, "vacuum_rise_from_far_to_facing_side_eV": 0.0, "before_relaxing": {"symbols": ["N", "Si", "N", "W", "N", "Si", "N"], "cell": [[2.9484, 0.0, 0.0], [-1.4742, 2.553389, 0.0], [0.0, 0.0, 21.318539]], "positions": [[1.4742, 0.85113, 7.0], [0.0, 1.70226, 7.643982], [0.0, 1.70226, 9.463982], [0.0, 0.0, 10.659269], [0.0, 1.70226, 11.854557], [0.0, 1.70226, 13.674557], [1.4742, 0.85113, 14.318539]]}, "relaxed": {"symbols": ["N", "Si", "N", "W", "N", "Si", "N"], "cell": [[2.895136, 0.0, 0.0], [-1.447568, 2.507261, 0.0], [0.0, 0.0, 20.969224]], "positions": [[1.447568, 0.835754, 7.0], [0.0, 1.671507, 7.492922], [0.0, 1.671507, 9.227917], [0.0, -0.0, 10.484612], [0.0, 1.671507, 11.741307], [0.0, 1.671507, 13.476302], [1.447568, 0.835754, 13.969224]]}}, "second": {"name": "MoTe2", "formula": "MoTe2", "structure_type": "trigonal prisms, like MoS₂", "edges_against_the_facing_vacuum_eV": {"r2SCAN": {"valence": -5.036, "conduction": -3.867}, "HSE06": {"valence": -5.216, "conduction": -3.713}, "HSE06_with_spin_orbit_shift": {"valence": -5.084, "conduction": -3.716}}, "edges_in_this_cell's_zone": ["K", "K"], "gap_eV": 1.367, "least_direct_gap_eV": 1.367, "vacuum_rise_from_far_to_facing_side_eV": 0.0, "before_relaxing": {"symbols": ["Te", "Mo", "Te"], "cell": [[3.5894, 0.0, 0.0], [-1.7947, 3.108512, 0.0], [0.0, 0.0, 17.58497]], "positions": [[0.0, 2.072341, 7.0], [0.0, 0.0, 8.792485], [0.0, 2.072341, 10.58497]]}, "relaxed": {"symbols": ["Te", "Mo", "Te"], "cell": [[3.542262, 0.0, 0.0], [-1.771131, 3.067689, 0.0], [0.0, 0.0, 17.591053]], "positions": [[-0.0, 2.045126, 7.0], [-0.0, 0.0, 8.795526], [-0.0, 2.045126, 10.591053]]}}, "alignment": "type I, with both carriers lowest in MoTe₂", "barriers_from_first_into_second_eV": {"electron": -0.697, "hole": -0.666}, "stack": {"principal_strains": [[0.0091, 0.0091], [-0.0088, -0.0088]], "spacing_A": 3.616, "rigid_binding_meV_per_A2": 18.89, "rise_of_second_sheet_by_the_dipole_eV": 0.151, "before_relaxing": {"symbols": ["N", "Si", "N", "W", "N", "Si", "N", "N", "Si", "N", "W", "N", "Si", "N", "N", "Si", "N", "W", "N", "Si", "N", "N", "Si", "N", "W", "N", "Si", "N", "N", "Si", "N", "W", "N", "Si", "N", "N", "Si", "N", "W", "N", "Si", "N", "N", "Si", "N", "W", "N", "Si", "N", "N", "Si", "N", "W", "N", "Si", "N", "N", "Si", "N", "W", "N", "Si", "N", "N", "Si", "N", "W", "N", "Si", "N", "N", "Si", "N", "W", "N", "Si", "N", "N", "Si", "N", "W", "N", "Si", "N", "N", "Si", "N", "W", "N", "Si", "N", "Te", "Mo", "Te", "Te", "Mo", "Te", "Te", "Mo", "Te", "Te", "Mo", "Te", "Te", "Mo", "Te", "Te", "Mo", "Te", "Te", "Mo", "Te", "Te", "Mo", "Te", "Te", "Mo", "Te"], "cell": [[10.533094, 0.0, 0.0], [-5.266547, 9.121927, 0.0], [0.0, 0.0, 27.845277]], "positions": [[-2.835832, 6.782971, 7.0], [-1.215357, 7.250763, 7.492922], [-1.215357, 7.250763, 9.227917], [-2.430714, 8.42024, 10.484612], [-1.215357, 7.250763, 11.741307], [-1.215357, 7.250763, 13.476302], [-2.835832, 6.782971, 13.969224], [1e-06, 6.081284, 7.0], [1.620476, 6.549076, 7.492922], [1.620476, 6.549076, 9.227917], [0.405119, 7.718553, 10.484612], [1.620476, 6.549076, 11.741307], [1.620476, 6.549076, 13.476302], [1e-06, 6.081284, 13.969224], [2.835833, 5.379598, 7.0], [4.456309, 5.847389, 7.492922], [4.456309, 5.847389, 9.227917], [3.240952, 7.016867, 10.484612], [4.456309, 5.847389, 11.741307], [4.456309, 5.847389, 13.476302], [2.835833, 5.379598, 13.969224], [5.671666, 4.677911, 7.0], [7.292142, 5.145703, 7.492922], [7.292142, 5.145703, 9.227917], [6.076785, 6.31518, 10.484612], [7.292142, 5.145703, 11.741307], [7.292142, 5.145703, 13.476302], [5.671666, 4.677911, 13.969224], [-2.025595, 3.976224, 7.0], [-0.405119, 4.444016, 7.492922], [-0.405119, 4.444016, 9.227917], [-1.620476, 5.613493, 10.484612], [-0.405119, 4.444016, 11.741307], [-0.405119, 4.444016, 13.476302], [-2.025595, 3.976224, 13.969224], [0.810238, 3.274538, 7.0], [2.430714, 3.742329, 7.492922], [2.430714, 3.742329, 9.227917], [1.215357, 4.911807, 10.484612], [2.430714, 3.742329, 11.741307], [2.430714, 3.742329, 13.476302], [0.810238, 3.274538, 13.969224], [3.646071, 2.572851, 7.0], [5.266547, 3.040643, 7.492922], [5.266547, 3.040643, 9.227917], [4.05119, 4.21012, 10.484612], [5.266547, 3.040643, 11.741307], [5.266547, 3.040643, 13.476302], [3.646071, 2.572851, 13.969224], [6.481904, 1.871164, 7.0], [8.10238, 2.338956, 7.492922], [8.10238, 2.338956, 9.227917], [6.887023, 3.508433, 10.484612], [8.10238, 2.338956, 11.741307], [8.10238, 2.338956, 13.476302], [6.481904, 1.871164, 13.969224], [9.317737, 1.169478, 7.0], [0.405119, 1.637269, 7.492922], [0.405119, 1.637269, 9.227917], [-0.810238, 2.806747, 10.484612], [0.405119, 1.637269, 11.741307], [0.405119, 1.637269, 13.476302], [9.317737, 1.169478, 13.969224], [1.620476, 0.467791, 7.0], [3.240952, 0.935582, 7.492922], [3.240952, 0.935582, 9.227917], [2.025595, 2.10506, 10.484612], [3.240952, 0.935582, 11.741307], [3.240952, 0.935582, 13.476302], [1.620476, 0.467791, 13.969224], [-0.810237, 8.888031, 7.0], [6.076785, 0.233896, 7.492922], [6.076785, 0.233896, 9.227917], [4.861428, 1.403373, 10.484612], [6.076785, 0.233896, 11.741307], [6.076785, 0.233896, 13.476302], [-0.810237, 8.888031, 13.969224], [2.025596, 8.186344, 7.0], [3.646071, 8.654136, 7.492922], [3.646071, 8.654136, 9.227917], [7.697261, 0.701687, 10.484612], [3.646071, 8.654136, 11.741307], [3.646071, 8.654136, 13.476302], [2.025596, 8.186344, 13.969224], [4.861429, 7.484658, 7.0], [-4.05119, 7.952449, 7.492922], [-4.05119, 7.952449, 9.227917], [0.0, 0.0, 10.484612], [-4.05119, 7.952449, 11.741307], [-4.05119, 7.952449, 13.476302], [4.861429, 7.484658, 13.969224], [-1.445515, 5.237737, 20.845277], [-3.201031, 6.251285, 19.049751], [-1.445515, 5.237737, 17.254224], [2.065516, 5.237737, 20.845277], [0.31, 6.251285, 19.049751], [2.065516, 5.237737, 17.254224], [5.576547, 5.237737, 20.845277], [3.821032, 6.251285, 19.049751], [5.576547, 5.237737, 17.254224], [0.31, 2.197095, 20.845277], [-1.445516, 3.210642, 19.049751], [0.31, 2.197095, 17.254224], [3.821031, 2.197095, 20.845277], [2.065516, 3.210642, 19.049751], [3.821031, 2.197095, 17.254224], [7.332063, 2.197095, 20.845277], [5.576547, 3.210642, 19.049751], [7.332063, 2.197095, 17.254224], [-3.201031, 8.278379, 20.845277], [0.31, 0.17, 19.049751], [-3.201031, 8.278379, 17.254224], [0.31, 8.278379, 20.845277], [3.821031, 0.17, 19.049751], [0.31, 8.278379, 17.254224], [3.821032, 8.278379, 20.845277], [7.332063, 0.17, 19.049751], [3.821032, 8.278379, 17.254224]]}, "relaxed": {"symbols": ["N", "Si", "N", "W", "N", "Si", "N", "N", "Si", "N", "W", "N", "Si", "N", "N", "Si", "N", "W", "N", "Si", "N", "N", "Si", "N", "W", "N", "Si", "N", "N", "Si", "N", "W", "N", "Si", "N", "N", "Si", "N", "W", "N", "Si", "N", "N", "Si", "N", "W", "N", "Si", "N", "N", "Si", "N", "W", "N", "Si", "N", "N", "Si", "N", "W", "N", "Si", "N", "N", "Si", "N", "W", "N", "Si", "N", "N", "Si", "N", "W", "N", "Si", "N", "N", "Si", "N", "W", "N", "Si", "N", "N", "Si", "N", "W", "N", "Si", "N", "Te", "Mo", "Te", "Te", "Mo", "Te", "Te", "Mo", "Te", "Te", "Mo", "Te", "Te", "Mo", "Te", "Te", "Mo", "Te", "Te", "Mo", "Te", "Te", "Mo", "Te", "Te", "Mo", "Te"], "cell": [[10.533094, 0.0, 0.0], [-5.266547, 9.121927, 0.0], [0.0, 0.0, 28.176163]], "positions": [[-2.835935, 6.782432, 7.000553], [-1.215518, 7.250116, 7.484627], [-1.215449, 7.250612, 9.222723], [-2.430946, 8.41999, 10.472817], [-1.215377, 7.250302, 11.723906], [-1.215643, 7.250413, 13.46158], [-2.835737, 6.780513, 13.944688], [4e-06, 6.081267, 7.000524], [1.620011, 6.549563, 7.484614], [1.620431, 6.549373, 9.222652], [0.40494, 7.718592, 10.473265], [1.620135, 6.54947, 11.723115], [1.621089, 6.549664, 13.460526], [0.001275, 6.082297, 13.945715], [2.835567, 5.37975, 7.000924], [4.455856, 5.848061, 7.484225], [4.456438, 5.847524, 9.221623], [3.240983, 7.01737, 10.472847], [4.456479, 5.847849, 11.721286], [4.45735, 5.847099, 13.457638], [2.838947, 5.380607, 13.938569], [5.671088, 4.677841, 7.000571], [7.292061, 5.145271, 7.484708], [7.292132, 5.145432, 9.222317], [6.076836, 6.315348, 10.47264], [7.292409, 5.145168, 11.722649], [7.292272, 5.144141, 13.459563], [5.671794, 4.674711, 13.936116], [-2.025345, 3.976351, 7.000957], [-0.404485, 4.444191, 7.484631], [-0.405043, 4.443983, 9.22272], [-1.620462, 5.613472, 10.473123], [-0.4051, 4.444694, 11.723648], [-0.404904, 4.444893, 13.461255], [-2.025742, 3.974691, 13.944023], [0.810702, 3.274676, 7.000551], [2.431141, 3.742445, 7.484632], [2.430869, 3.74239, 9.222116], [1.215279, 4.912033, 10.472871], [2.430932, 3.742928, 11.720997], [2.43148, 3.743908, 13.457153], [0.812178, 3.27778, 13.941794], [3.646401, 2.572371, 7.00053], [5.266516, 3.040601, 7.484499], [5.266623, 3.040535, 9.222225], [4.051289, 4.210394, 10.472159], [5.266497, 3.040264, 11.719767], [5.265647, 3.039816, 13.455132], [3.645311, 2.574506, 13.934897], [6.482162, 1.87165, 7.000586], [8.103171, 2.339018, 7.484303], [8.102367, 2.338811, 9.221952], [6.8873, 3.508179, 10.472758], [8.102637, 2.338987, 11.723577], [8.10165, 2.338463, 13.461379], [6.478581, 1.870545, 13.939201], [9.318077, 1.169705, 7.000069], [0.405769, 1.63722, 7.484101], [0.405116, 1.63733, 9.222092], [-0.810061, 2.806707, 10.473212], [0.405014, 1.637742, 11.723991], [0.405419, 1.638734, 13.462525], [9.31736, 1.169987, 13.94525], [1.620467, 0.46736, 7.000023], [3.240617, 0.9348, 7.484224], [3.240859, 0.935557, 9.221704], [2.025458, 2.104915, 10.472611], [3.240642, 0.934936, 11.722083], [3.240081, 0.935934, 13.458735], [1.620228, 0.469323, 13.943239], [-0.81022, 8.88769, 7.000923], [6.076457, 0.234162, 7.484729], [6.076722, 0.234006, 9.222414], [4.861194, 1.403086, 10.472578], [6.076224, 0.233683, 11.723184], [6.075339, 0.233579, 13.460543], [-0.813095, 8.889071, 13.943454], [2.025217, 8.18667, 7.000542], [3.64579, 8.65475, 7.484115], [3.645996, 8.654373, 9.222147], [7.697461, 0.701771, 10.47336], [3.646166, 8.654252, 11.724426], [3.646317, 8.654158, 13.46336], [2.025101, 8.18665, 13.944455], [4.861042, 7.484869, 7.0], [-4.051564, 7.951918, 7.484091], [-4.051242, 7.95239, 9.222034], [1.9e-05, 0.000103, 10.473391], [-4.050706, 7.952376, 11.723821], [-4.050604, 7.95186, 13.462103], [4.863195, 7.48268, 13.942602], [-1.445802, 5.237524, 21.176163], [-3.200436, 6.251994, 19.368391], [-1.444692, 5.239452, 17.556897], [2.065607, 5.237211, 21.17596], [0.309223, 6.251504, 19.368937], [2.060954, 5.237482, 17.558961], [5.576315, 5.237684, 21.175665], [3.819487, 6.252191, 19.367437], [5.576207, 5.241538, 17.560662], [0.310127, 2.196756, 21.175442], [-1.444607, 3.211259, 19.367593], [0.309479, 2.194543, 17.5575], [3.821287, 2.196898, 21.175598], [2.064758, 3.209785, 19.367385], [3.822366, 2.193648, 17.561295], [7.332181, 2.197392, 21.175538], [5.577533, 3.210969, 19.367403], [7.336153, 2.198796, 17.558593], [-3.201065, 8.278704, 21.175815], [0.30976, 0.169291, 19.366785], [-3.200598, 8.276641, 17.556971], [0.310123, 8.278494, 21.176072], [3.821627, 0.168255, 19.368096], [0.310814, 8.277047, 17.557031], [3.821142, 8.278427, 21.175567], [7.332183, 0.170109, 19.367428], [3.81898, 8.279829, 17.556933]]}}, "run_times": ["r²SCAN+rVV10 relaxation of a free sheet in VASP, on 11×11 k-points (7 atoms): 219 s on 16 vCPUs (AMD EPYC).", "r²SCAN and HSE06 bands of a free sheet in VASP, on 18×18 k-points, 2 runs (3 to 7 atoms): 262 to 476 s each on 16 vCPUs (Intel Xeon).", "r²SCAN bands of a free sheet with spin–orbit coupling in VASP, on 36×36 k-points, 2 runs (3 to 7 atoms): 440 to 925 s each on 16 vCPUs (AMD EPYC, Intel Xeon).", "r²SCAN+rVV10 relaxation of a free sheet in VASP, on 9×9 k-points (3 atoms): 271 s on 16 vCPUs (Intel Xeon).", "r²SCAN+rVV10 search for the stack's spacing in VASP, on 2×2 k-points (118 atoms): 2,857 s on 60 vCPUs (Intel Xeon).", "r²SCAN+rVV10 relaxation of the stack in VASP, on 2×2 k-points (118 atoms): 2,959 s on 60 vCPUs (Intel Xeon).", "r²SCAN+rVV10 energy and dipole of the stack in VASP, on 2×2 k-points (118 atoms): 2,072 s on 60 vCPUs (Intel Xeon).", "r²SCAN+rVV10 energy and dipole of the stack's lower sheet in VASP, on 2×2 k-points (91 atoms): 628 s on 60 vCPUs (AMD EPYC).", "r²SCAN+rVV10 energy and dipole of the stack's upper sheet in VASP, on 2×2 k-points (27 atoms): 227 s on 60 vCPUs (Intel Xeon)."]}